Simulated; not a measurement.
{"formula": "Sr2Pd6Sb", "space_group": "C2/m", "property": "relaxed structure and formation energy", "method": {"name": "r²SCAN", "program": "dft", "known_error": "On alloys and other crystals with few anions or none in our tests, it missed measured formation enthalpies by 0.05 eV per atom and volumes by 1.5% on average. Its competing phases and elements may have used any of our builds. Put on one zero, their energies agreed within 0.13 meV per atom in nine of ten, but about one magnetic run in fifty ended in another state."}, "notes": ["A learned potential took the relaxation's first steps, and DFT finished it. No distortion of lower symmetry was looked for, except any that an order of spins or orbitals brings, so the crystal may be unstable against one.", "The values with spin–orbit coupling rest on a further run, with no atom moved. All the others leave it out.", "The hull is built from a list of measured and predicted phases of these elements, in the same method. Most of those were relaxed by a learned potential and then loosely by DFT, which in a few left the potential's cell as it was.", "In our tests the cohesive energies of 22 transition metals missed by 0.4 eV per atom on average, and a compound carries its elements' errors in proportion.", "The states at the Fermi level are averaged over about 0.1 eV.", "A label such as Pd1 counts that element's sites, in the structure's order.", "The formation energy is relative to fcc Sr (ferromagnetic in r²SCAN, unlike the real metal; the moments lower that metal by about 8 meV per Sr atom), fcc Pd (ferromagnetic in r²SCAN, unlike the real metal; the moments lower that metal by about 10 meV per Pd atom) and rhombohedral Sb.", "Our list of phases has no other structure of this formula, so none was compared."], "structure": {"cell": {"a": 10.213, "b": 5.831, "c": 6.301, "beta": 104.89}, "sites": [["Sr", "4i", 0.3621, 0, 0.1729], ["Pd", "4i", 0.1183, 0, 0.6771], ["Pd", "8j", 0.1425, 0.2613, 0.3198], ["Sb", "2a", 0, 0, 0]], "relaxed_in": "r²SCAN", "before_relaxation": {"source": "a calculated one from the Alexandria database", "space_group": "C2/m", "cell": {"a": 10.288, "b": 5.899, "c": 6.348, "beta": 104.95}, "sites": [["Sr", "4i", 0.3617, 0, 0.1715], ["Pd", "4i", 0.1186, 0, 0.6788], ["Pd", "8j", 0.1416, 0.2612, 0.3199], ["Sb", "2a", 0, 0, 0]]}}, "values": {"formation_energy_eV_per_atom": -0.609, "energy_above_hull_meV_per_atom": 32, "cohesive_energy_eV_per_atom": 4.02, "band_gap_eV": 0.0, "states_at_fermi_level_per_eV_per_atom": 0.51, "unenhanced_sommerfeld_coefficient_mJ_per_K2_per_mol_of_atoms": 1.19, "density_g_per_cm3": 8.57, "volume_Å3_per_atom": 20.14, "magnetic_order": "none", "formation_energy_with_spin_orbit_eV_per_atom": -0.603, "band_gap_with_spin_orbit_eV": 0.0, "states_at_fermi_level_with_spin_orbit_per_eV_per_atom": 0.5, "dimensions_of_bonding": 3, "is_polar": false, "nearest_neighbours_Å": {"Pd–Sb": 2.62, "Sr–Pd": 3.04}, "neighbours": {"Sr": "11 Pd at 3.04 to 3.50 Å and 3 Sb (2 at 3.53 and 1 at 3.58 Å)", "Pd1": "1 Sb at 2.62 Å, 7 Pd at 2.78 to 3.07 Å and 3 Sr (2 at 3.06 and 1 at 3.46 Å)", "Pd2": "1 Sb at 2.64 Å, 6 Pd at 2.73 to 3.07 Å and 4 Sr at 3.04 to 3.50 Å", "Sb": "6 Pd (2 at 2.62 and 4 at 2.64 Å) and 6 Sr (4 at 3.53 and 2 at 3.58 Å) [distorted icosahedron]"}, "shortest_distances_of_other_pairs_Å": {"Sr–Sr": 3.98}, "lowest_mixture_of_other_formulas": [{"formula": "Sr2Pd9Sb3", "space_group": "Cmcm", "share_of_atoms": 0.518, "formation_energy_eV_per_atom": -0.657, "structure_is_by_analogy": true}, {"formula": "SrPd2", "space_group": "Fd-3m", "share_of_atoms": 0.333, "formation_energy_eV_per_atom": -0.661, "structure_is_from": "the Materials Project"}, {"formula": "SrPd3", "space_group": "R-3m", "share_of_atoms": 0.148, "formation_energy_eV_per_atom": -0.54, "structure_is_from": "Alexandria"}], "energy_above_that_mixture_meV_per_atom": 32}, "notes_on_the_results": {"notes": ["The relaxed crystal is itself among the listed phases, one from Alexandria.", "No lower state came from starting with parallel spins."]}, "run_times": {"relaxation_and_ground_state": ["r²SCAN single point, 2 runs (9 atoms): 11 s (180 k-points, light settings) and 13 s (48 k-points, spin-polarised) on 4 vCPUs (AMD EPYC).", "r²SCAN single point, 3 runs (9 atoms): from 8 s (180 k-points, spin-polarised, light settings) to 12 s (540 k-points) on 16 vCPUs (AMD EPYC), summing to 28 s.", "r²SCAN relaxation (9 atoms, 245 k-points, 4 steps): 14 s on 16 vCPUs (AMD EPYC).", "r²SCAN single point with band energies (9 atoms, 288 k-points, bands at 334 k-points): 20 s on 16 vCPUs (AMD EPYC).", "r²SCAN single point with density of states (9 atoms, 100 k-points, 800-point k-mesh for the density of states): 12 s on 16 vCPUs (AMD EPYC).", "r²SCAN+SOC single point with density of states (9 atoms, 100 k-points, 800-point k-mesh for the density of states): 47 s on 16 vCPUs (AMD EPYC).", "Together these used 34 vCPU-minutes."]}}